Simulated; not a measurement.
{"material": "amorphous SiO₂/largely crystalline HfO₂ with an oxide layer of 75% B and 25% Ce", "family": "dipole layers between amorphous silica and largely crystalline hafnia", "design": {"dopant": "B", "codopant": "Ce", "share": 25}, "added_cations_1e14_per_cm2": {"B": 5.44, "Ce": 1.81}, "method": "Learned potentials made this structure. NEP89 quenched the two films, and PET-MAD relaxed them, and then, with every mass set to 25 u, melted the middle of the stack at 5000 K, held it at 3200 K for 4.5 ps, cooled it to 1400 K in 9 ps and then to 100 K, and relaxed it. r²SCAN at 500 eV (PAW, Γ point, dipole correction) then relaxed it for up to 12 steps, towards 0.12 eV/Å. Atoms tagged 0 stayed where the potentials put them, and those tagged 2 moved as one body. The undoped stacks' and crystalline oxides' values were calculated beforehand in the DFT code, with the same PAW files. A threshold shift is the vacuum step of a blank, which is the same stack with a layer of HfO₂, less this stack's.", "check_against_measurements": "This method missed its check: for six elements, differences between mean shifts were 0.32 V off, where 0.25 was allowed and predicting no change gives 0.44. That supports a large change's direction, and not its size. The other quantities are unchecked. No measured shift was compared for B. No measured shift was compared for Ce.", "limits": "There is no silicon channel, gate metal or fixed charge, and the layer was put at the interface by hand. The potentials have no explicit long-range electrostatics. PET-MAD's energies favour large dipoles more than r²SCAN's do, so it probably exaggerates differences between layers. The slab's free faces can set its gap. The melt's height is fixed by an assumed volume for each oxide, which the added thickness mostly repeats.", "note": "This is one small glass. Its step scatters from glass to glass by 0.6 to 1.2 V, depending on the layer, so only the mean of many is a prediction. A state's shares are as the DFT code divides it among the atoms, and another division would give other shares.", "zero_of_the_shifts": "The blank only adds HfO₂ to HfO₂, which should shift nothing, yet its vacuum step lies 0.26 ± 0.05 V from that of the stack with no layer, for an unknown cause. So the zero of these shifts is unsure by about that much, and those from the blank were mostly more negative than the measured ones.", "threshold_shift_of_all_cells_V": {"mean": -0.508, "standard_error": 0.073, "cells": 122, "mean_from_the_stack_with_no_layer": -0.241}, "r2SCAN": {"vacuum_step_hafnia_less_silica_eV": -2.427, "slab_gap_eV": 0.987, "highest_filled_state_shares": {"O": 0.92, "Si": 0.01, "Hf": 0.02, "B": 0.01, "Ce": 0.04}, "lowest_empty_state_shares": {"O": 0.04, "Si": 0.0, "Hf": 0.0, "B": 0.0, "Ce": 0.96}, "threshold_shift_V": 0.819, "largest_force_left_eV_per_angstrom": 1.356, "dopants": {"B": {"effective_coordination_number": 3.08, "oxygen_bond_angstrom": 1.384, "share_of_its_oxygens_on_Si": 0.06, "share_of_its_oxygens_on_Hf": 0.76}, "Ce": {"effective_coordination_number": 4.84, "oxygen_bond_angstrom": 2.244, "share_of_its_oxygens_on_Si": 0.27, "share_of_its_oxygens_on_Hf": 0.55}}, "Si_O_Si_bridges": 43, "oxygens_on_one_Si": 10, "O_O_bonds": 0}, "structure_from_the_learned_potentials": {"cell_angstrom": [10.5, 10.5, 29.0], "elements": "O O O Si O Si O Si O O O Si Si O Si O Si O O Si O O O Si Si O O O Si Si O Si O Si O Si O Si O Si O O Si O Si O O O O Si O O O O O O O O O O Si O Si O Si O O O O O Si O Hf Hf O Hf O O O O O O Hf O Hf Hf O Hf O Hf O O O O O Hf Hf Hf O O Hf O Hf O O O O Hf Hf O O O Hf O O O Hf O O Hf O O O Hf O O O O O O Hf O Hf O O O Hf O O Hf O O Hf O O O B O B O B O O O O B O Ce O O B B Ce O O", "tags": "111010011010001111101001000000111001010101100100101101010011110010001110222112122122121111221112111212121121212122121122212221212111212212121221111111111111111111111", "positions_angstrom": [[2.411, 5.836, 10.01], [3.541, 9.697, 12.264], [4.708, 0.214, 9.969], [3.048, 6.274, 8.601], [9.839, 4.187, 14.0], [3.704, 4.766, 6.136], [3.866, 1.414, 7.646], [3.64, 8.249, 12.982], [1.402, 0.787, 13.94], [5.513, 8.206, 5.521], [6.622, 4.905, 12.205], [8.765, 9.824, 6.454], [5.03, 0.634, 8.463], [2.208, 0.648, 5.697], [3.508, 0.258, 11.061], [6.533, 10.113, 12.498], [5.649, 7.246, 9.19], [7.885, 8.034, 12.329], [8.475, 1.656, 9.975], [8.962, 6.721, 6.645], [5.22, 7.837, 12.816], [8.94, 5.704, 7.925], [10.147, 10.12, 5.609], [2.484, 5.675, 11.607], [7.987, 1.631, 8.44], [7.657, 6.452, 5.674], [0.04, 3.918, 9.082], [5.44, 9.821, 7.572], [5.764, 9.775, 5.964], [8.961, 4.293, 8.721], [2.825, 7.13, 12.167], [6.396, 8.587, 11.919], [1.02, 1.643, 8.59], [3.611, 1.467, 6.046], [2.461, 5.691, 5.533], [9.236, 3.477, 15.334], [8.666, 0.412, 7.644], [0.878, 4.726, 13.837], [1.766, 6.825, 7.78], [1.032, 0.104, 9.106], [6.324, 6.992, 7.718], [7.903, 4.396, 9.964], [3.812, 3.193, 11.043], [6.371, 1.542, 8.513], [6.106, 6.777, 6.113], [9.124, 0.705, 12.341], [8.414, 3.063, 7.791], [5.112, 5.533, 5.71], [2.251, 10.392, 10.128], [1.471, 6.856, 6.171], [6.178, 8.326, 10.29], [10.241, 10.302, 10.047], [4.819, 0.511, 5.369], [5.33, 3.349, 10.451], [8.879, 8.308, 7.05], [5.702, 5.82, 9.932], [3.632, 4.993, 7.756], [3.628, 3.132, 5.723], [1.103, 5.156, 12.28], [3.614, 1.736, 11.747], [9.663, 1.084, 10.906], [4.873, 9.559, 18.7], [1.202, 9.896, 6.116], [1.726, 8.403, 5.636], [6.428, 4.567, 10.637], [1.096, 9.805, 7.72], [4.09, 7.516, 8.799], [7.354, 10.024, 5.637], [0.351, 2.202, 11.041], [2.582, 3.223, 9.953], [1.036, 2.824, 9.7], [10.402, 6.494, 5.903], [4.166, 9.319, 23.197], [9.422, 9.314, 23.209], [5.312, 0.566, 23.631], [3.173, 9.049, 19.482], [9.643, 3.06, 19.013], [0.386, 2.314, 21.812], [5.876, 0.522, 17.127], [5.638, 5.818, 21.812], [5.308, 4.068, 23.626], [1.601, 4.016, 19.912], [4.162, 5.815, 23.196], [8.168, 2.314, 21.626], [0.362, 3.832, 17.75], [1.504, 0.566, 22.094], [5.84, 5.27, 14.427], [2.071, 1.979, 15.384], [6.843, 4.175, 20.054], [5.526, 6.598, 15.815], [0.389, 9.315, 21.814], [8.164, 5.817, 21.625], [9.026, 5.765, 19.293], [7.614, 7.57, 15.571], [5.732, 3.105, 13.439], [1.498, 7.564, 22.09], [2.475, 5.832, 19.361], [2.915, 2.379, 19.373], [7.198, 7.16, 20.038], [2.872, 0.57, 23.569], [8.528, 9.626, 13.305], [0.066, 7.56, 23.624], [5.59, 5.651, 19.226], [5.308, 7.566, 23.627], [4.054, 1.634, 15.297], [1.122, 6.0, 14.812], [8.126, 0.566, 23.587], [8.261, 9.535, 19.471], [4.163, 2.315, 23.199], [0.018, 2.704, 16.043], [2.911, 5.812, 21.607], [0.822, 0.131, 16.051], [1.5, 4.064, 22.092], [2.917, 9.326, 21.609], [2.154, 0.464, 19.769], [5.644, 9.319, 21.817], [7.886, 2.478, 19.455], [6.711, 2.564, 17.863], [2.869, 4.067, 23.565], [9.42, 2.311, 23.209], [0.383, 5.813, 21.809], [2.017, 2.598, 17.581], [8.123, 7.566, 23.582], [6.754, 4.066, 22.108], [0.065, 4.063, 23.626], [7.094, 0.655, 20.022], [2.916, 2.313, 21.608], [9.636, 8.266, 18.758], [2.869, 7.568, 23.559], [2.235, 8.802, 17.73], [0.382, 9.589, 17.705], [4.622, 1.789, 18.714], [9.418, 5.812, 23.208], [3.034, 8.225, 14.487], [8.122, 4.065, 23.582], [8.172, 9.323, 21.626], [2.04, 7.287, 15.95], [0.07, 0.563, 23.629], [1.717, 7.602, 20.046], [6.758, 0.567, 22.111], [3.709, 6.401, 16.567], [5.642, 2.316, 21.818], [6.753, 7.567, 22.109], [4.185, 7.078, 19.458], [0.084, 8.03, 16.449], [6.441, 5.967, 17.49], [5.888, 9.826, 17.864], [7.076, 9.126, 17.939], [6.9, 8.775, 15.49], [9.524, 0.31, 18.727], [6.055, 4.442, 13.364], [4.03, 4.44, 19.151], [5.567, 8.636, 15.722], [7.919, 2.6, 15.115], [1.217, 5.713, 17.771], [0.659, 10.402, 14.645], [10.329, 9.462, 14.168], [6.02, 1.475, 14.665], [9.21, 4.662, 16.551], [7.485, 9.933, 15.042], [5.698, 1.665, 17.914], [8.226, 6.199, 20.218], [8.936, 6.787, 17.215], [3.591, 4.522, 11.961], [1.938, 3.597, 14.318]]}, "structure_after_r2SCAN": {"cell_angstrom": [10.5, 10.5, 29.0], "elements": "O O O Si O Si O Si O O O Si Si O Si O Si O O Si O O O Si Si O O O Si Si O Si O Si O Si O Si O Si O O Si O Si O O O O Si O O O O O O O O O O Si O Si O Si O O O O O Si O Hf Hf O Hf O O O O O O Hf O Hf Hf O Hf O Hf O O O O O Hf Hf Hf O O Hf O Hf O O O O Hf Hf O O O Hf O O O Hf O O Hf O O O Hf O O O O O O Hf O Hf O O O Hf O O Hf O O Hf O O O B O B O B O O O O B O Ce O O B B Ce O O", "tags": "111010011010001111101001000000111001010101100100101101010011110010001110222112122122121111221112111212121121212122121122212221212111212212121221111111111111111111111", "positions_angstrom": [[2.434, 5.782, 9.982], [3.728, 9.557, 12.272], [4.701, 0.167, 9.954], [3.048, 6.274, 8.601], [10.028, 3.81, 13.802], [3.704, 4.766, 6.136], [3.866, 1.414, 7.646], [3.859, 8.055, 12.913], [1.737, 0.581, 13.505], [5.513, 8.206, 5.521], [6.62, 4.848, 12.183], [8.765, 9.824, 6.454], [5.03, 0.634, 8.463], [2.208, 0.648, 5.697], [3.536, 0.154, 11.084], [6.719, 9.952, 12.449], [5.645, 7.22, 9.16], [8.057, 7.857, 12.011], [8.472, 1.648, 9.986], [8.962, 6.721, 6.645], [5.429, 7.665, 12.687], [8.94, 5.704, 7.925], [10.147, 10.12, 5.609], [2.576, 5.587, 11.554], [7.987, 1.631, 8.44], [7.657, 6.452, 5.674], [0.04, 3.918, 9.082], [5.44, 9.821, 7.572], [5.764, 9.775, 5.964], [8.961, 4.293, 8.721], [2.896, 7.049, 12.11], [6.555, 8.465, 11.783], [1.04, 1.605, 8.656], [3.611, 1.467, 6.046], [2.461, 5.691, 5.533], [9.504, 3.039, 15.134], [8.666, 0.412, 7.644], [1.025, 4.431, 13.647], [1.766, 6.825, 7.78], [1.054, 0.057, 9.138], [6.324, 6.992, 7.718], [7.909, 4.391, 9.963], [3.857, 3.116, 11.015], [6.371, 1.542, 8.513], [6.106, 6.777, 6.113], [9.134, 0.676, 12.361], [8.414, 3.063, 7.791], [5.112, 5.533, 5.71], [2.245, 10.274, 10.197], [1.471, 6.856, 6.171], [6.219, 8.336, 10.186], [10.247, 10.292, 10.094], [4.819, 0.511, 5.369], [5.362, 3.292, 10.401], [8.879, 8.308, 7.05], [5.69, 5.811, 9.943], [3.632, 4.993, 7.756], [3.628, 3.132, 5.723], [1.192, 4.978, 12.134], [3.674, 1.657, 11.727], [9.665, 1.1, 10.915], [5.01, 9.004, 17.79], [1.202, 9.896, 6.116], [1.726, 8.403, 5.636], [6.427, 4.538, 10.604], [1.096, 9.805, 7.72], [4.09, 7.516, 8.799], [7.354, 10.024, 5.637], [0.338, 2.221, 11.065], [2.594, 3.179, 9.974], [1.035, 2.826, 9.717], [10.402, 6.494, 5.903], [4.725, 8.84, 22.775], [9.982, 8.836, 22.787], [5.872, 0.088, 23.209], [3.57, 8.656, 19.018], [10.193, 2.582, 18.807], [0.946, 1.836, 21.391], [6.342, 0.087, 16.577], [6.197, 5.339, 21.39], [5.868, 3.59, 23.204], [2.12, 3.662, 19.419], [4.721, 5.337, 22.775], [8.728, 1.836, 21.204], [0.74, 3.475, 17.509], [2.063, 0.088, 21.673], [5.697, 5.089, 14.363], [2.385, 1.686, 15.046], [7.408, 3.664, 19.652], [5.636, 6.383, 15.759], [0.949, 8.837, 21.392], [8.723, 5.339, 21.204], [9.595, 5.301, 18.875], [7.793, 7.031, 15.213], [5.96, 2.951, 13.385], [2.058, 7.086, 21.669], [3.06, 5.458, 18.762], [3.419, 1.974, 18.942], [7.791, 6.705, 19.615], [3.432, 0.092, 23.148], [8.998, 9.298, 12.961], [0.625, 7.082, 23.202], [6.091, 5.14, 18.985], [5.868, 7.088, 23.206], [4.35, 1.263, 14.928], [1.22, 5.715, 14.614], [8.686, 0.088, 23.166], [8.484, 9.017, 19.043], [4.722, 1.837, 22.777], [0.313, 2.296, 15.81], [3.471, 5.334, 21.186], [1.197, -0.237, 15.572], [2.059, 3.586, 21.67], [3.477, 8.848, 21.188], [2.624, 0.047, 19.396], [6.203, 8.84, 21.396], [8.428, 1.85, 19.022], [7.163, 2.047, 17.528], [3.428, 3.589, 23.144], [9.98, 1.833, 22.787], [0.943, 5.334, 21.387], [2.413, 2.24, 17.196], [8.683, 7.088, 23.161], [7.313, 3.588, 21.686], [0.625, 3.584, 23.205], [7.433, 0.145, 19.648], [3.475, 1.835, 21.186], [10.006, 7.919, 18.36], [3.429, 7.09, 23.138], [2.335, 8.455, 17.403], [0.559, 9.322, 17.245], [5.047, 1.234, 18.242], [9.977, 5.334, 22.786], [3.477, 7.797, 14.498], [8.682, 3.587, 23.16], [8.732, 8.845, 21.205], [2.168, 6.9, 15.831], [0.629, 0.085, 23.208], [2.27, 7.109, 19.604], [7.317, 0.089, 21.69], [3.856, 6.047, 16.706], [6.202, 1.838, 21.397], [7.312, 7.089, 21.687], [4.788, 6.65, 19.185], [0.227, 7.759, 16.003], [6.742, 5.565, 17.17], [6.098, 9.17, 16.956], [7.347, 8.586, 17.546], [7.372, 8.34, 15.187], [9.64, -0.02, 18.275], [6.079, 4.302, 13.302], [4.561, 3.939, 18.779], [6.027, 8.489, 15.638], [8.203, 2.157, 14.894], [1.494, 5.414, 17.36], [1.078, 10.113, 14.161], [10.836, 9.133, 13.595], [6.34, 1.073, 14.242], [9.466, 4.219, 16.348], [8.096, 9.394, 14.746], [6.163, 1.131, 17.476], [8.804, 5.726, 19.814], [9.238, 6.358, 16.868], [3.702, 4.463, 11.928], [2.168, 3.375, 14.109]]}, "run_times": ["melt and quench of 2 cells with the learned potential PET-MAD, 64 runs (165 atoms): 2,127 to 4,550 s each on 4 vCPUs (AMD EPYC, Intel Xeon).", "r²SCAN relaxation, 126 runs (165 atoms): 375 to 9,217 s each on 16 vCPUs (AMD EPYC, Intel Xeon).", "HSE06 single point, 3 runs (165 atoms): 893 to 955 s each on 16 vCPUs (Intel Xeon).", "r²SCAN relaxation, with no result as it passed its time limit: 21,604 s on 16 vCPUs (Intel Xeon)."]}